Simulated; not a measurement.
{"material": "amorphous B₅₃C₂₆H₁₆Si₅ at 2.004 g/cm³", "nominal_atomic_percent": {"B": 53.0, "C": 26.0, "H": 16.0, "Si": 5.0}, "how_its_cells_were_made": "Learned potentials (NEPs) cooled 6 melts of about 114 atoms (starting temperature 3000 to 3300 K) at 6.6 to 120 K/ps, at the stated density. Of several coolings of each, the amorphous one of lowest energy was annealed by the learned potential PET-MAD. The amorphous ones were 6 from NEP89. VASP, in r²SCAN+rVV10 without spin, then relaxed each glass's atoms at 0 K. Springs hindered gas molecules from forming while it was hot. The density is an input. So fast a quench leaves far more dangling bonds than a real film has, and the composition may really crystallise or unmix.", "cell": "Number 6 of 6. One cell's values scatter about the glass's.", "atoms_in_the_cell": {"B": 60, "C": 29, "H": 18, "Si": 6}, "structure": {"method": "A learned potential's quench, last relaxed in r²SCAN+rVV10 by our DFT code.", "cubic_cell_side_angstrom": 9.935, "positions_angstrom": {"B": [[0.32, 2.89, 0.6], [3.11, 2.23, 4.46], [2.33, 5.79, 6.51], [9.28, 8.67, 4.26], [2.16, 3.32, 3.41], [7.43, 2.78, 3.79], [3.34, 0.51, 7.65], [2.21, 1.34, 5.46], [1.54, 8.2, 0.93], [1.37, 8.86, 9.17], [0.82, 3.27, 8.95], [3.01, 8.52, 0.09], [7.79, 7.81, 8.83], [3.93, 0.58, 0.13], [0.58, 0.44, 9.01], [0.97, 3.92, 1.8], [9.86, 4.76, 8.4], [9.48, 4.32, 3.04], [3.5, 2.81, 1.27], [4.67, 1.53, 4.01], [3.55, 4.77, 3.16], [7.76, 9.21, 6.67], [3.26, 3.9, 4.68], [8.44, 8.36, 1.38], [3.95, 4.59, 1.41], [4.9, 4.4, 4.36], [0.22, 9.44, 5.77], [2.61, 6.43, 8.0], [9.47, 4.49, 6.68], [5.52, 4.28, 2.68], [4.2, 9.56, 4.12], [8.61, 2.07, 0.42], [9.58, 3.03, 7.72], [1.09, 7.43, 8.18], [5.78, 2.92, 4.02], [0.69, 5.94, 7.32], [5.49, 2.18, 2.46], [3.01, 9.01, 5.71], [8.81, 0.73, 9.3], [3.0, 7.17, 1.3], [9.41, 6.02, 0.52], [0.12, 1.12, 0.64], [6.42, 7.63, 2.35], [0.45, 7.41, 9.78], [9.61, 7.45, 6.77], [8.22, 2.23, 8.59], [5.14, 3.31, 1.23], [8.68, 0.29, 4.85], [3.23, 0.83, 3.37], [0.96, 4.8, 5.97], [4.57, 2.84, 5.23], [1.19, 5.83, 9.12], [9.02, 3.49, 9.49], [8.91, 6.68, 2.46], [5.87, 8.79, 0.51], [1.49, 1.85, 9.72], [2.28, 0.88, 1.98], [9.35, 1.18, 7.64], [2.74, 8.15, 8.29], [5.36, 9.75, 5.19]], "C": [[9.48, 8.22, 2.72], [6.98, 5.04, 2.76], [4.49, 0.9, 8.61], [7.35, 6.4, 2.59], [6.31, 9.82, 6.35], [0.63, 8.89, 2.01], [8.13, 1.34, 3.75], [3.59, 8.93, 7.18], [0.75, 0.43, 2.04], [1.03, 1.74, 7.98], [8.17, 7.8, 7.29], [8.95, 0.27, 6.42], [2.07, 1.17, 7.03], [3.64, 5.87, 0.51], [6.26, 8.16, 9.08], [2.34, 4.71, 5.54], [2.81, 1.57, 0.65], [1.64, 0.07, 5.89], [5.45, 5.59, 5.27], [0.14, 5.57, 2.12], [7.97, 4.07, 3.16], [2.76, 5.47, 9.24], [7.05, 9.0, 1.67], [2.61, 3.91, 2.03], [8.7, 4.99, 9.51], [0.61, 3.23, 3.4], [8.82, 7.57, 0.12], [4.43, 9.27, 0.85], [0.11, 7.81, 5.36]], "H": [[4.83, 1.93, 8.6], [5.84, 3.31, 0.26], [8.02, 9.8, 9.37], [6.54, 5.61, 5.26], [5.66, 7.25, 8.91], [2.98, 4.43, 8.94], [8.39, 4.81, 6.28], [5.11, 6.58, 4.93], [4.6, 6.23, 0.12], [8.05, 8.96, 4.62], [3.26, 5.92, 3.33], [7.1, 2.33, 8.22], [4.78, 2.74, 6.39], [7.44, 7.06, 6.89], [6.49, 0.97, 6.42], [5.11, 5.48, 6.31], [7.68, 2.16, 1.2], [7.74, 5.28, 9.08]], "Si": [[4.43, 8.26, 2.44], [1.63, 6.67, 2.65], [1.85, 7.37, 4.91], [6.99, 0.77, 2.37], [5.29, 9.32, 7.86], [9.84, 1.56, 3.24]]}}, "density": {"method": "It's an input.", "g_per_cm3": 2.0}, "pressure": {"method": "The static pressure at that density, in r²SCAN+rVV10 by our DFT code.", "known_error": "It was within 1.5 GPa of VASP's in 19 films. It depends on the quench, and isn't a prediction of a deposited film's stress.", "gpa": -2.0}, "thermal_conductivity": {"method": "Calculated by the harmonic theory of Allen and Feldman, in r²SCAN+rVV10 without spin, by our plane-wave PAW DFT code. That relaxed the cell's atoms again at its volume, to 0.003 eV/Å, and found its force constants by perturbation theory, at 500 eV and the k-point (¼, ¼, ¼). They were interpolated to 4×4×4 wavevectors. The long-ranged forces of the Born charges are left out in this cell, where the filled and empty levels at that k-point, which may be a defect's, lie within 0.5 eV, and the levels there are smeared by 0.05 eV. A mode's diffusivity sums its couplings to the others by the heat flux, and we gave that sum's delta function a Gaussian's standard deviation of 2 meV, which is four spacings of the lower half of the modes. The modes have Bose–Einstein statistics, and the structure is frozen at every temperature. Anharmonicity, the long free paths of sound waves, any electrons' heat and a film's interfaces are left out.", "known_error": "It failed its check, and can read far too low. For 17 films of silicon nitride, silicon and carbon at room temperature, it gave a median 0.7 of the measured value, and 0.4 to 1.0 for eight in ten. It told them apart no better than one constant does. Hydrogenated silicon came out at a third of the measured value, and a bulk diamond-like carbon at under a tenth. Three carbon films read 0.8 to 1.5 at room temperature, and 0.4 to 0.9 at 100 K.", "cautions": ["Some of these results are doubtful; see the notes after them."], "at_300_k_w_per_m_k": 1.05, "along_x_y_and_z_at_300_k_w_per_m_k": [1.1, 1.05, 0.988], "by_temperature_w_per_m_k": {"100 K": 0.355, "150 K": 0.578, "200 K": 0.77, "250 K": 0.924, "300 K": 1.05, "400 K": 1.21, "500 K": 1.31, "600 K": 1.37}, "notes_on_the_results": {"cautions": ["In this cell, halving or doubling the Gaussian changes the value at 100 K by 19%."]}}, "run_times": ["r²SCAN+rVV10 relaxation, perturbation theory and Allen–Feldman sums in our DFT code (113 atoms): 476 s on 16 vCPUs (AMD EPYC)."]}